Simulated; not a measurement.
{"formula": "ScAl", "space_group": "Pm-3m", "property": "orbital make-up of the electronic states", "method": {"name": "r²SCAN, with Löwdin's projections of the states", "program": "our DFT code", "known_error": "In our tests on 61 crystals, our DFT code and VASP agreed within 0.05 eV on a centre and 1 point on a share nine times in ten, but another choice of orbitals often changes a share by 10 to 60% of itself, and typically moves a centre by 0.1 eV, or by 0.3 for an early metal's d and 0.7 for a metal's p."}, "notes": ["Our DFT code projects the states on free atoms' orbitals, made orthogonal by Löwdin's method, and our own script averages over energy, so counts and shares are approximate.", "A shell's centre is the mean energy of the middle 80% of its filled states, over all its element's atoms, and its marks are the means around their 10% and 90% points. Its count includes its share of the bonds, so a formally empty shell has one too.", "Energies are from the Fermi level, and states are counted down to −17 eV. A shell may have gaps between its marks, so its centre is a mean and needn't be a level. Weight in a distant band can pull a mark far out, and the centre too.", "Densities of states are of both spins, and are converged to about 5%, except beside narrow peaks and in dips. Those at the Fermi level are averaged over about 0.1 eV, so beside a steep edge they take in its tail.", "The rest of the states lies in shells that aren't named, such as most elements' outer s, or in no orbital, as between the atoms. Most metals' empty p shells aren't projected on, so their neighbours' counts and shares take in part of that weight.", "The d shell of Sc is wide enough to take in part of the neighbours' states, so its weight in the filled states and at the Fermi level can be too high.", "The remaining notes are on the crystal's structure and ground state.", "A real form can lie above another if it is made at high pressure or temperature. DFT can also misrank two forms, as r²SCAN puts rutile above anatase, and hcp Co above bcc."], "caution": "The crystal's structure or ground state is in some doubt; see the notes after the results.", "structure": {"cell": {"a": 3.37}, "sites": [["Sc", "1a", 0, 0, 0], ["Al", "1b", 0.5, 0.5, 0.5]], "relaxed_in": "r²SCAN", "starting_structure": "a calculated one from the Open Quantum Materials Database"}, "values": {"filled_shells": {"Sc 3d": {"electrons_per_atom": 2.0, "centre_eV": -1.92, "lower_mark_eV": -4.9, "upper_mark_eV": -0.4}, "Al 3p": {"electrons_per_atom": 2.4, "centre_eV": -2.76, "lower_mark_eV": -5.9, "upper_mark_eV": -1.1}}, "states_at_the_fermi_level_per_eV_per_atom": 0.36, "mean_states_per_eV_per_atom_in_ranges_from_the_fermi_level": {"−1.5 to 0 eV": 0.47, "−0.3 to 0 eV": 0.35, "0 to 0.3 eV": 0.41, "0 to 1.5 eV": 1.08}, "shares_at_the_fermi_level_percent": {"Sc 3d": 74, "Al 3p": 13, "the rest": 13}, "states_at_the_fermi_level_per_eV_per_atom_of_its_element": {"Sc 3d": 0.53, "Al 3p": 0.093}}, "ground_state": {"method": "r²SCAN", "program": "our DFT code", "energy_above_hull_meV_per_atom": 6, "magnetic_order": "none"}, "notes_on_the_results": {"notes": ["Within 1.5 eV of the Fermi level the density of states, per eV and atom and averaged over about 0.1 eV, is highest (1.63) at +1.10 eV. Within 1.5 eV of the Fermi level it is lowest (0.35) at −0.10 eV.", "The remaining notes are on the crystal's structure and ground state.", "The crystal's relaxation began in space group Pmma with 4 atoms in the primitive cell, and ended within 0.03 Å of the higher symmetry of space group Pm-3m.", "The crystal lies 6 meV per atom above another structure of this formula, one from OQMD in space group Pbam."]}, "run_times": {"this_property": ["Our DFT code, r²SCAN single point with density of states (2 atoms, 11×11×11 k-mesh, 19×19×19 k-mesh for the density of states): 5 s on 4 vCPUs (Intel Xeon)."]}}